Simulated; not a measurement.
{"formula": "CaZnIn5", "space_group": "P4/mmm", "property": "relaxed structure and formation energy", "method": {"name": "r²SCAN", "program": "dft", "known_error": "On alloys and other crystals with few anions or none in our tests, it missed measured formation enthalpies by 0.05 eV per atom and volumes by 1.5% on average. Its competing phases and elements may have used any of our builds. Put on one zero, their energies agreed within 0.13 meV per atom in nine of ten, but about one magnetic run in fifty ended in another state."}, "notes": ["A learned potential took the relaxation's first steps, and DFT finished it. No distortion of lower symmetry was looked for, except any that an order of spins or orbitals brings, so the crystal may be unstable against one.", "The hull is built from a list of measured and predicted phases of these elements, in the same method. Most of those were relaxed by a learned potential and then loosely by DFT, which in a few left the potential's cell as it was.", "The states at the Fermi level are averaged over about 0.1 eV.", "A label such as In1 counts that element's sites, in the structure's order.", "The formation energy is relative to fcc Ca, hcp Zn and tetragonal In.", "Our list of phases has no other structure of this formula, so none was compared."], "structure": {"cell": {"a": 4.808, "c": 7.551}, "sites": [["Ca", "1a", 0, 0, 0], ["Zn", "1b", 0, 0, 0.5], ["In", "1c", 0.5, 0.5, 0], ["In", "4i", 0, 0.5, 0.2952]], "relaxed_in": "r²SCAN", "before_relaxation": {"source": "a calculated one from the Alexandria database", "space_group": "P4/mmm", "cell": {"a": 4.892, "c": 7.542}, "sites": [["Ca", "1a", 0, 0, 0], ["Zn", "1b", 0, 0, 0.5], ["In", "1c", 0.5, 0.5, 0], ["In", "4i", 0, 0.5, 0.2936]]}}, "values": {"formation_energy_eV_per_atom": -0.225, "energy_above_hull_meV_per_atom": 49, "cohesive_energy_eV_per_atom": 2.45, "band_gap_eV": 0.0, "states_at_fermi_level_per_eV_per_atom": 0.35, "unenhanced_sommerfeld_coefficient_mJ_per_K2_per_mol_of_atoms": 0.83, "density_g_per_cm3": 6.46, "volume_Å3_per_atom": 24.94, "magnetic_order": "none", "dimensions_of_bonding": 3, "is_polar": false, "nearest_neighbours_Å": {"Zn–In": 2.86, "In–In": 3.09, "Ca–In": 3.28}, "neighbours": {"Ca": "12 In (8 at 3.28 and 4 at 3.40 Å)", "Zn": "8 In at 2.86 Å [cube]", "In1": "8 In at 3.28 Å and 4 Ca at 3.40 Å [cuboctahedron]", "In2": "2 Zn at 2.86 Å, 7 In (1 at 3.09, 2 at 3.28 and 4 at 3.40 Å) and 2 Ca at 3.28 Å"}, "shortest_distances_of_other_pairs_Å": {"Ca–Zn": 3.78}, "lowest_mixture_of_other_formulas": [{"formula": "In", "space_group": "Cmce", "share_of_atoms": 0.451, "formation_energy_eV_per_atom": -0.019, "lies_below_the_elements_reference": true, "structure_is_by_analogy": true}, {"formula": "CaIn2", "space_group": "P6_3/mmc", "share_of_atoms": 0.395, "formation_energy_eV_per_atom": -0.594, "structure_is_from": "the Materials Project"}, {"formula": "Ca4Zn51", "space_group": "R-3", "share_of_atoms": 0.154, "formation_energy_eV_per_atom": -0.196, "structure_is_from": "the Materials Project"}], "energy_above_that_mixture_meV_per_atom": 49}, "notes_on_the_results": {"notes": ["No moments survive from a start with parallel spins."]}, "run_times": {"relaxation_and_ground_state": ["The learned potential PET-MAD, first guess at the structure, which DFT may not use (7 atoms): 16 s on 4 vCPUs (Intel Xeon).", "r²SCAN single point, 4 runs (7 atoms): from 7 s (192 k-points, light settings) to 14 s (500 k-points) on 4 vCPUs (AMD EPYC), summing to 39 s.", "r²SCAN relaxation (7 atoms, 216 k-points, 7 steps): 21 s on 4 vCPUs (AMD EPYC).", "r²SCAN relaxation (7 atoms, 500 k-points, 4 steps): 8 s on 16 vCPUs (AMD EPYC).", "r²SCAN single point with band energies (7 atoms, 256 k-points, bands at 144 k-points): 17 s on 4 vCPUs (AMD EPYC).", "Together these used 8.3 vCPU-minutes."]}}